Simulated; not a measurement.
{"property": "segregation of a dopant, solute or vacancy to a planar fault", "host": "Pt", "host_structure": "fcc", "fault": "intrinsic stacking fault on (1 1 1)", "guest": "Re on a site of Pt", "series": ["Guests on sites of Pt at the intrinsic stacking fault on (1 1 1) in fcc Pt"], "definition": "A segregation energy is that of the cell with the guest at a site, less that with it at the reference, 12.6 Å from the fault's middle. A negative one means that the fault binds the guest.", "method": "r²SCAN, with plane waves and PAW, in a fixed periodic cell of 132 sites, in which the faults lie 25 Å apart and the guest 9.7 Å from its images. The learned potential PET-MAD, which knows no charge, relaxed 15 starts, with the guest or its neighbours pushed off each site. r²SCAN relaxed every atom, from each ideal site, keeping each start's symmetry. The plane waves faded out smoothly about a cutoff of 570 eV, with Gaussian smearing of 0.2 eV, and energies are taken to zero width. It was relaxed on 4×4×1 k-points, and its energy is on 7×7×2. The DFT code's search for lower electronic states ran on each final structure, on the coarser mesh, and included magnetic ones. PBEsol and RPBE repeated the main sites as single points on r²SCAN's structures, at 330 and 330 eV. The structures were scaled by 0.994 for PBEsol and 1.013 for RPBE, which brings the pure host to that functional's own volume. There is no spin–orbit coupling, and no vibration or temperature. Neighbours are listed out to 3.40 Å, or to 1.22 times the nearest one's distance if that is more.", "known_errors": "No segregation energy has been checked directly. The changes that they imply in an intrinsic fault's energy missed their check against four measured alloys of Cu and Ag, with 5 to 10% of solute: all fell, as measured, but the median error was 75% (8 mJ/m²), and the three of Cu fell too far. Wider or longer cells, or denser k-meshes, moved the energies of ten substitutional solutes in nonmagnetic elemental metals by 0.005 eV (5%) on average, and at most by 0.02. Larger cells weren't tried in compounds. A search with three times the starts and no symmetry changed one of 13 cases drawn at random, none of them an interstitial, by over 0.01 eV. That was Ni in TiN, by 0.06, which can leave its site in several directions. A metal's expansion is an estimate, corrected by the finer mesh's stress and a guessed stiffness, and can differ by 0.05 Å from its relaxed structure's.", "segregation_energy_on_the_site_nearest_the_fault's_middle_eV": {"r2SCAN": -0.039, "PBEsol": -0.048, "RPBE": -0.037}, "agreement": "The methods agree on the sign. They span 0.011, or 27% of their mean size.", "sites": [{"height_ang": -1.17, "segregation_energy_eV": {"r2SCAN": -0.039, "PBEsol": -0.048, "RPBE": -0.037}, "r2SCAN": {"without_the_guest": {"stacking": "hexagonal", "neighbours_ang": "6 Pt at 2.787, 3 Pt at 2.806, 3 Pt at 2.832", "bader_charge_e": -0.01}, "neighbours_ang": "3 Pt at 2.737, 6 Pt at 2.748, 3 Pt at 2.757", "move_off_the_site_ang": 0.02, "bader_charge_e": 0.99, "segregation_on_the_coarser_mesh_eV": -0.004}}, {"height_ang": -3.46, "segregation_energy_eV": {"r2SCAN": 0.005, "PBEsol": -0.007, "RPBE": -0.003}, "r2SCAN": {"without_the_guest": {"stacking": "cubic", "neighbours_ang": "3 Pt at 2.781, 6 Pt at 2.787, 3 Pt at 2.806", "bader_charge_e": 0.01}, "neighbours_ang": "6 Pt at 2.739, 6 Pt at 2.742", "move_off_the_site_ang": 0.03, "bader_charge_e": 1.01, "segregation_on_the_coarser_mesh_eV": 0.0}}, {"height_ang": -5.73, "segregation_energy_eV": {"r2SCAN": -0.03}, "r2SCAN": {"without_the_guest": {"stacking": "cubic", "neighbours_ang": "6 Pt at 2.783, 6 Pt at 2.787", "bader_charge_e": 0.0}, "neighbours_ang": "3 Pt at 2.722, 3 Pt at 2.735, 6 Pt at 2.742", "move_off_the_site_ang": 0.01, "bader_charge_e": 1.01, "segregation_on_the_coarser_mesh_eV": -0.051}}, {"height_ang": -10.28, "segregation_energy_eV": {"r2SCAN": 0.01}, "r2SCAN": {"without_the_guest": {"stacking": "cubic", "neighbours_ang": "12 Pt at 2.787", "bader_charge_e": 0.0}, "neighbours_ang": "6 Pt at 2.730, 6 Pt at 2.743", "move_off_the_site_ang": 0.0, "bader_charge_e": 1.0, "segregation_on_the_coarser_mesh_eV": 0.015}}, {"height_ang": -12.56, "role": "the reference", "stands_at_eV": 0.0, "r2SCAN": {"without_the_guest": {"stacking": "cubic", "neighbours_ang": "12 Pt at 2.787", "bader_charge_e": 0.0}, "neighbours_ang": "6 Pt at 2.731, 6 Pt at 2.742", "move_off_the_site_ang": 0.0, "bader_charge_e": 1.0}}], "change_in_the_fault's_energy_for_each_percent_of_those_sites_mJ_per_m2": {"about": "It's an estimate for dilute guests spread at random, with no segregation. One part sums the energies on the 6 atomic planes of Pt nearest the fault, and is uncertain by about 1.4, from the reference alone. The other is from the fault's own stress, as each per cent changes the lattice by −0.024%, taken as alike along all axes.", "r2SCAN": -4.0, "its_parts": {"from_the_sites": -3.0, "from_the_lattice": -1.0}}, "relaxation_volume_at_the_reference_from_the_cell's_pressure_r2SCAN_ang3": -1.1, "clean_fault_r2SCAN": {"energy_mJ_per_m2": 336, "expansion_along_the_normal_ang": 0.08, "volume_for_each_site_ang3": 15.36}, "perfect_crystal_r2SCAN": {"space_group": "Fm-3m (225)", "unstrained_cell_to_which_the_indices_refer": {"a_ang": 3.942, "b_ang": 3.942, "c_ang": 3.942, "alpha": 90.0, "beta": 90.0, "gamma": 90.0}, "bulk_modulus_at_fixed_shape_and_sites_GPa": 271}, "structures_r2SCAN": {"about": "The atoms are those nearest the guest, in Å from it, with z along the fault's normal.", "cell_ang": [[8.361, -4.827, 0.0], [0.0, 9.655, 0.0], [0.0, 0.0, 25.116]], "at_a_height_of_-1.17_ang": ["Re 0.000 0.000 0.000", "Pt 1.365 0.788 -2.237", "Pt 0.000 -1.577 -2.237", "Pt -1.365 0.788 -2.237", "Pt 1.365 2.385 -0.010", "Pt 2.748 -0.010 -0.010", "Pt -1.383 -2.375 -0.010", "Pt 1.383 -2.375 -0.010", "Pt -2.748 -0.010 -0.010", "Pt -1.365 2.385 -0.010", "Pt 1.375 0.794 2.254", "Pt 0.000 -1.588 2.254", "Pt -1.375 0.794 2.254", "Pt -2.808 -1.621 2.320", "Pt 2.808 -1.621 2.320", "Pt 0.000 3.242 2.320", "Pt -2.819 -1.627 -2.314", "Pt 2.819 -1.627 -2.314", "Pt 0.000 3.255 -2.314", "Pt 0.000 0.000 4.596", "Pt 4.169 2.407 -0.018", "Pt 0.000 -4.814 -0.018", "Pt -4.169 2.407 -0.018", "Pt -1.397 -0.806 -4.543", "Pt 0.000 1.613 -4.543", "Pt 1.397 -0.806 -4.543", "Pt 2.763 3.213 -2.310", "Pt 4.164 0.786 -2.310", "Pt -1.401 -4.000 -2.310", "Pt 1.401 -4.000 -2.310"], "at_the_reference": ["Re 0.000 0.000 0.000", "Pt 1.367 0.789 -2.228", "Pt -1.367 -0.789 2.228", "Pt 1.367 -0.789 2.228", "Pt 0.000 -1.579 -2.228", "Pt 0.000 1.579 2.228", "Pt -1.367 0.789 -2.228", "Pt 1.371 2.375 0.000", "Pt 2.742 0.000 0.000", "Pt -1.371 -2.375 0.000", "Pt 1.371 -2.375 0.000", "Pt -2.742 0.000 0.000", "Pt -1.371 2.375 0.000", "Pt 2.819 1.627 2.284", "Pt -2.819 -1.627 -2.284", "Pt 0.000 -3.255 2.284", "Pt 2.819 -1.627 -2.284", "Pt -2.819 1.627 2.284", "Pt 0.000 3.255 -2.284", "Pt -4.164 -0.787 2.269", "Pt 2.763 3.213 -2.269", "Pt -2.763 -3.213 2.269", "Pt 4.164 0.787 -2.269", "Pt -1.401 -4.000 -2.269", "Pt 2.763 -3.213 2.269", "Pt 1.401 -4.000 -2.269", "Pt 4.164 -0.787 2.269", "Pt -4.164 0.787 -2.269", "Pt -1.401 4.000 2.269", "Pt -2.763 3.213 -2.269"]}, "run_times": ["r²SCAN relaxation of the perfect crystal, in the DFT code (1 atoms): 16 s on 8 vCPUs (AMD EPYC).", "r²SCAN relaxation of a fault, with single points of it and of the perfect crystal, in the DFT code (11 atoms): 445 s on 16 vCPUs (AMD EPYC).", "a search of a guest's sites and forms on the learned potential PET-MAD (132 atoms): 52 s on 16 vCPUs (AMD EPYC).", "r²SCAN runs of the wide cell without a guest, in the DFT code, 2 runs (132 atoms): 63 to 540 s each on 16 vCPUs (AMD EPYC).", "r²SCAN relaxation and single point of a guest at one site, in the DFT code, 5 runs (132 atoms): 2,818 to 6,527 s each on 16 vCPUs (AMD EPYC, AMD EPYC 9755, Intel Xeon 6975P-C, Intel Xeon Platinum 8488C).", "PBEsol search for the perfect crystal's volume, in the DFT code (1 atoms): 5 s on 8 vCPUs (AMD EPYC).", "PBEsol single points on r²SCAN's structures, in the DFT code, 3 runs (132 atoms): 454 to 1,189 s each on 16 vCPUs (Intel Xeon 6975P-C, Intel Xeon Platinum 8488C).", "RPBE search for the perfect crystal's volume, in the DFT code (1 atoms): 5 s on 8 vCPUs (AMD EPYC).", "RPBE single points on r²SCAN's structures, in the DFT code, 3 runs (132 atoms): 473 to 1,653 s each on 16 vCPUs (AMD EPYC 9755, Intel Xeon)."]}